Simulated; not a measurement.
{"formula": "Ba5In3", "space_group": "P4/ncc", "property": "orbital make-up of the electronic states", "method": {"name": "r²SCAN, with Löwdin's projections of the states", "program": "our DFT code", "known_error": "In our tests on 61 crystals, our DFT code and VASP agreed within 0.05 eV on a centre and 1 point on a share nine times in ten, but another choice of orbitals often changes a share by 10 to 60% of itself, and typically moves a centre by 0.1 eV, or by 0.3 for an early metal's d and 0.7 for a metal's p."}, "notes": ["Our DFT code projects the states on free atoms' orbitals, made orthogonal by Löwdin's method, and our own script averages over energy, so counts and shares are approximate.", "A shell's centre is the mean energy of the middle 80% of its filled states, over all its element's atoms, and its marks are the means around their 10% and 90% points. Its count includes its share of the bonds, so a formally empty shell has one too.", "Energies are from the Fermi level, and states are counted down to −17 eV. A shell may have gaps between its marks, so its centre is a mean and needn't be a level. Weight in a distant band can pull a mark far out, and the centre too.", "Densities of states are of both spins, and are converged to about 5%, except beside narrow peaks and in dips. Those at the Fermi level are averaged over about 0.1 eV, so beside a steep edge they take in its tail.", "The rest of the states lies in shells that aren't named, such as most elements' outer s, or in no orbital, as between the atoms. Most metals' empty p shells aren't projected on, so their neighbours' counts and shares take in part of that weight.", "The empty d shell of Ba is projected on for the shares, and not for the counts.", "The d shell of Ba is wide enough to take in part of the neighbours' states, so its weight at the Fermi level can be too high.", "These states are calculated without spin–orbit coupling, which would split Ba 5p and In 5p."], "caution": "The crystal's structure or ground state is in some doubt; see the notes after the results.", "values": {"filled_shells": {"Ba 5p": {"electrons_per_atom": 6.0, "centre_eV": -14.35, "lower_mark_eV": -14.6, "upper_mark_eV": -14.1}, "In 5s": {"electrons_per_atom": 1.6, "centre_eV": -4.9, "lower_mark_eV": -6.0, "upper_mark_eV": -3.3}, "In 5p": {"electrons_per_atom": 3.1, "centre_eV": -0.81, "lower_mark_eV": -3.8, "upper_mark_eV": -0.2}}, "states_at_the_fermi_level_per_eV_per_atom": 0.85, "mean_states_per_eV_per_atom_in_ranges_from_the_fermi_level": {"−1.5 to 0 eV": 0.95, "−0.3 to 0 eV": 1.17, "0 to 0.3 eV": 0.97, "0 to 1.5 eV": 1.06}, "shares_at_the_fermi_level_percent": {"Ba 5d": 48, "In 5p": 44, "In 5s": 1, "the rest": 7}, "states_at_the_fermi_level_per_eV_per_atom_of_its_element": {"Ba 5d": 0.65, "In 5s": 0.012, "In 5p": 1.0}}, "structure": {"origin_choice": 2, "cell": {"a": 9.12, "c": 17.706}, "sites": [["Ba", "4c", 0.25, 0.25, 0.2279], ["Ba", "16g", 0.0583, 0.5811, 0.1061], ["In", "4c", 0.25, 0.25, 0.0114], ["In", "8f", 0.1404, 0.8596, 0.25]], "relaxed_in": "r²SCAN", "starting_structure": "a calculated one from the Alexandria database"}, "ground_state": {"method": "r²SCAN", "program": "our DFT code", "energy_above_hull_meV_per_atom": 20, "magnetic_order": "ferromagnetic"}, "notes_on_the_results": {"notes": ["Within 1.5 eV of the Fermi level the density of states, per eV and atom and averaged over about 0.1 eV, is highest (1.76) at +1.40 eV. Within 1.5 eV of the Fermi level it is lowest (0.48) at −1.10 eV.", "The remaining notes are on the crystal's structure and ground state.", "DFT often gives a metal weak moments that the real one lacks, so this one's may not be real."]}, "run_times": {"this_property": ["Our DFT code, r²SCAN single point with density of states, 2 runs (32 atoms, 48 k-points, 256-point k-mesh for the density of states, spin-polarised): 16 to 30 min each on 16 vCPUs.", "Of these, the runs added for the analysis of the shells (methods run: r²SCAN) used 4.2 vCPU-hours.", "Of these, the runs added for the analysis of the Fermi level (methods run: r²SCAN) used 8.0 vCPU-hours.", "A calculation may also rest on runs that weren't added for it."]}}